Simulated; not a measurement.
{"material": "amorphous Al₂Si₂O₇ on 4H-SiC", "family": "amorphous insulators on GaN and silicon carbide", "design": {"channel": "4H-SiC", "host": "Al", "guest": "Si", "share": 0.5, "nitrogen": 0}, "what": "one periodic stack of amorphous Al₂Si₂O₇ and 4H-SiC(0001), with two interfaces", "formula": "Al20C120H24O82Si140", "method": "Quenched from the melt with the learned potential PET-MAD, and partly relaxed in r²SCAN with the channel's inner planes held. The barriers use this stack's line-up, HSE06 edges for the channel, and dielectric-dependent PBE0 edges for the vibrating glass. The channel is two mirrored halves, whose backs are capped with hydrogen and face each other across a gap.", "check_against_measurements": {"summary": "Barriers for holes were compared with 18 photoemission values from three groups, mostly of simple oxides on GaN. A change of insulator within one group's values was 0.63 eV off, against 1.03 eV for predicting no change, but among the metal oxides alone it was hardly better than predicting no change. Barriers for electrons failed the same check (1.6 eV off, no better than no change), and oxynitrides, the interface's own dipole and the other properties are unchecked.", "properties": {"barrier for holes": {"bar": "missed, with an error in a change of 0.63 eV, where 0.5 was allowed and predicting no change gives 1.03", "least_change_taken_as_resolved": "0.65 eV"}}, "failed": {"barrier for electrons": "an error in a change of 1.63 eV, against a bar of 0.50 and 1.60 for predicting no change"}}, "known_limit": "Against 12 measured cases on GaN and SiC, ten of this method's conduction edges were within about 0.8 eV, as often high as low. MgO's was about 3 eV too low, and that of an oxide of Al and Ti 1.5 eV too high. So a change in the barrier for electrons between insulators was no better than predicting none.", "caveats": ["By our own rule, a cell is partly crystallised if its cations' strongest Bragg peak is over half a perfect crystal's. Glassy ones have 0.15 to 0.4 of it, and some lie between.", "The hybrid's gaps of these glasses can miss those of real films by about 2 eV either way. Silica's is 9.9 eV against a measured 8.9 (Afanas'ev and Stesmans, 2000), and MgO's barriers on GaN are 2.3 eV for holes and 0.1 for electrons, against a measured 1.2 and 2.8 (Supardan and colleagues, 2019)."], "against_photoemission": "This very pair wasn't compared. In the check's Al₂O₃ on 4H-SiC, the insulator's conduction edge over the channel's valence edge is 0.82 eV below one group's measured value, and the barrier for holes is 0.71 eV above one group's measured value. In the check's Al₂Hf₂O₇ on 4H-SiC, the insulator's conduction edge over the channel's valence edge is 0.24 eV below one group's measured value, and the barrier for holes is 1.01 eV above one group's measured value. In the check's SiO₂ on 4H-SiC, the insulator's conduction edge over the channel's valence edge is 0.13 eV above one group's measured value, and the barrier for holes is 0.88 eV above one group's measured value. This design may miss by another amount.", "quench_ps": 13.8, "partly_crystallised": false, "strongest_bragg_peak_of_the_cations": 0.217, "barriers_ev": {"electrons": 2.934, "holes": 2.483}, "r2scan_gap_at_one_k_point_ev": 1.955, "largest_force_left_ev_angstrom": 0.039, "structure_from_learned_potential": {"lattice_angstrom": [[9.228, 5.328, 0.0], [-9.228, 5.328, 0.0], [0.0, 0.0, 44.746]], "sites_fractional": [["Si", 0.9959, 0.4989, 0.6123], ["Si", 0.1592, 0.8345, 0.6125], ["Si", 0.0016, 0.0019, 0.6131], ["Si", 0.1629, 0.3333, 0.6127], ["Si", 0.3276, 0.6636, 0.6128], ["Si", 0.3354, 0.1785, 0.6142], ["Si", 0.5063, 0.5083, 0.6138], ["Si", 0.6656, 0.8412, 0.6127], ["Si", 0.4846, 0.9891, 0.6149], ["Si", 0.6657, 0.3318, 0.6112], ["Si", 0.8283, 0.669, 0.613], ["Si", 0.8305, 0.1681, 0.6118], ["C", 0.1623, 0.6671, 0.599], ["C", 0.3277, 0.0047, 0.5998], ["C", 0.1663, 0.1697, 0.5989], ["C", 0.3328, 0.499, 0.5998], ["C", 0.4941, 0.8305, 0.5987], ["C", 0.5026, 0.3391, 0.599], ["C", 0.6664, 0.6733, 0.5983], ["C", 0.8358, 0.0047, 0.5989], ["C", 0.6589, 0.1598, 0.5992], ["C", 0.8322, 0.5021, 0.5987], ["C", 0.995, 0.8336, 0.5986], ["C", 0.9979, 0.335, 0.5979], ["Si", 0.1657, 0.6666, 0.5563], ["Si", 0.3326, 0.0014, 0.557], ["Si", 0.1668, 0.1671, 0.5565], ["Si", 0.3337, 0.4999, 0.5568], ["Si", 0.4988, 0.8327, 0.5565], ["Si", 0.5002, 0.3342, 0.5564], ["Si", 0.6665, 0.6679, 0.5563], ["Si", 0.834, 0.0009, 0.5564], ["Si", 0.6645, 0.1644, 0.5566], ["Si", 0.8336, 0.5007, 0.5562], ["Si", 0.999, 0.8334, 0.5563], ["Si", 0.9997, 0.3337, 0.5559], ["C", 0.1667, 0.5, 0.5422], ["C", 0.3333, 0.8333, 0.5422], ["C", 0.1667, 1.0, 0.5422], ["C", 0.3333, 0.3333, 0.5422], ["C", 0.5, 0.6667, 0.5422], ["C", 0.5, 0.1667, 0.5422], ["C", 0.6667, 0.5, 0.5422], ["C", 0.8333, 0.8333, 0.5422], ["C", 0.6667, 1.0, 0.5422], ["C", 0.8333, 0.3333, 0.5422], ["C", 0.0, 0.6667, 0.5422], ["C", 0.0, 0.1667, 0.5422], ["Si", 0.1667, 0.5, 0.4999], ["Si", 0.3333, 0.8333, 0.4999], ["Si", 0.1667, 1.0, 0.4999], ["Si", 0.3333, 0.3333, 0.4999], ["Si", 0.5, 0.6667, 0.4999], ["Si", 0.5, 0.1667, 0.4999], ["Si", 0.6667, 0.5, 0.4999], ["Si", 0.8333, 0.8333, 0.4999], ["Si", 0.6667, 1.0, 0.4999], ["Si", 0.8333, 0.3333, 0.4999], ["Si", 0.0, 0.6667, 0.4999], ["Si", 0.0, 0.1667, 0.4999], ["C", 0.1667, 0.6667, 0.4858], ["C", 0.3333, 0.0, 0.4858], ["C", 0.1667, 0.1667, 0.4858], ["C", 0.3333, 0.5, 0.4858], ["C", 0.5, 0.8333, 0.4858], ["C", 0.5, 0.3333, 0.4858], ["C", 0.6667, 0.6667, 0.4858], ["C", 0.8333, 0.0, 0.4858], ["C", 0.6667, 0.1667, 0.4858], ["C", 0.8333, 0.5, 0.4858], ["C", 0.0, 0.8333, 0.4858], ["C", 0.0, 0.3333, 0.4858], ["Si", 0.1667, 0.6667, 0.4436], ["Si", 0.3333, 0.0, 0.4436], ["Si", 0.1667, 0.1667, 0.4436], ["Si", 0.3333, 0.5, 0.4436], ["Si", 0.5, 0.8333, 0.4436], ["Si", 0.5, 0.3333, 0.4436], ["Si", 0.6667, 0.6667, 0.4436], ["Si", 0.8333, 0.0, 0.4436], ["Si", 0.6667, 0.1667, 0.4436], ["Si", 0.8333, 0.5, 0.4436], ["Si", 0.0, 0.8333, 0.4436], ["Si", 0.0, 0.3333, 0.4436], ["C", 1.0, 0.5, 0.4297], ["C", 0.1667, 0.8333, 0.4297], ["C", 0.0, 0.0, 0.4297], ["C", 0.1667, 0.3333, 0.4297], ["C", 0.3333, 0.6667, 0.4297], ["C", 0.3333, 0.1667, 0.4297], ["C", 0.5, 0.5, 0.4297], ["C", 0.6667, 0.8333, 0.4297], ["C", 0.5, 1.0, 0.4297], ["C", 0.6667, 0.3333, 0.4297], ["C", 0.8333, 0.6667, 0.4297], ["C", 0.8333, 0.1667, 0.4297], ["Si", 1.0, 0.5, 0.3874], ["Si", 0.1667, 0.8333, 0.3874], ["Si", 0.0, 0.0, 0.3874], ["Si", 0.1667, 0.3333, 0.3874], ["Si", 0.3333, 0.6667, 0.3874], ["Si", 0.3333, 0.1667, 0.3874], ["Si", 0.5, 0.5, 0.3874], ["Si", 0.6667, 0.8333, 0.3874], ["Si", 0.5, 1.0, 0.3874], ["Si", 0.6667, 0.3333, 0.3874], ["Si", 0.8333, 0.6667, 0.3874], ["Si", 0.8333, 0.1667, 0.3874], ["C", 0.1667, 0.6667, 0.3733], ["C", 0.3333, 0.0, 0.3733], ["C", 0.1667, 0.1667, 0.3733], ["C", 0.3333, 0.5, 0.3733], ["C", 0.5, 0.8333, 0.3733], ["C", 0.5, 0.3333, 0.3733], ["C", 0.6667, 0.6667, 0.3733], ["C", 0.8333, 0.0, 0.3733], ["C", 0.6667, 0.1667, 0.3733], ["C", 0.8333, 0.5, 0.3733], ["C", 0.0, 0.8333, 0.3733], ["C", 0.0, 0.3333, 0.3733], ["H", 0.1667, 0.6667, 0.3494], ["H", 0.3333, 0.0, 0.3494], ["H", 0.1667, 0.1667, 0.3494], ["H", 0.3333, 0.5, 0.3494], ["H", 0.5, 0.8333, 0.3494], ["H", 0.5, 0.3333, 0.3494], ["H", 0.6667, 0.6667, 0.3494], ["H", 0.8333, 0.0, 0.3494], ["H", 0.6667, 0.1667, 0.3494], ["H", 0.8333, 0.5, 0.3494], ["H", 0.0, 0.8333, 0.3494], ["H", 0.0, 0.3333, 0.3494], ["Si", 0.006, 0.5023, 0.001], ["Si", 0.1743, 0.8338, 0.0003], ["Si", 0.01, 0.0076, 0.0022], ["Si", 0.1691, 0.337, 0.0042], ["Si", 0.3333, 0.6651, 0.0017], ["Si", 0.3348, 0.177, 0.0016], ["Si", 0.5074, 0.5104, 0.9986], ["Si", 0.6685, 0.8387, 0.0009], ["Si", 0.4958, 0.0079, 0.9986], ["Si", 0.6739, 0.3401, 0.9974], ["Si", 0.8358, 0.6692, 0.9979], ["Si", 0.8371, 0.1708, 0.0004], ["C", 0.17, 0.668, 0.0154], ["C", 0.3331, 0.0065, 0.0145], ["C", 0.1693, 0.1714, 0.0167], ["C", 0.3404, 0.5036, 0.0153], ["C", 0.4995, 0.8383, 0.0125], ["C", 0.5071, 0.3418, 0.0123], ["C", 0.6712, 0.6728, 0.0137], ["C", 0.8376, 0.0024, 0.014], ["C", 0.6676, 0.17, 0.0124], ["C", 0.8384, 0.5045, 0.0129], ["C", 0.0046, 0.8353, 0.0123], ["C", 0.0002, 0.3351, 0.0158], ["Si", 0.1671, 0.6667, 0.057], ["Si", 0.3333, 0.0011, 0.0565], ["Si", 0.1669, 0.167, 0.0578], ["Si", 0.3355, 0.5009, 0.057], ["Si", 0.4997, 0.8344, 0.056], ["Si", 0.5019, 0.3354, 0.0557], ["Si", 0.6673, 0.6673, 0.0561], ["Si", 0.834, 0.0002, 0.0566], ["Si", 0.6665, 0.1676, 0.0556], ["Si", 0.8339, 0.5006, 0.0557], ["Si", 0.0005, 0.833, 0.0558], ["Si", 0.9993, 0.3335, 0.0572], ["C", 0.1667, 0.5, 0.0702], ["C", 0.3333, 0.8333, 0.0702], ["C", 0.1667, 1.0, 0.0702], ["C", 0.3333, 0.3333, 0.0702], ["C", 0.5, 0.6667, 0.0702], ["C", 0.5, 0.1667, 0.0702], ["C", 0.6667, 0.5, 0.0702], ["C", 0.8333, 0.8333, 0.0702], ["C", 0.6667, 1.0, 0.0702], ["C", 0.8333, 0.3333, 0.0702], ["C", 0.0, 0.6667, 0.0702], ["C", 0.0, 0.1667, 0.0702], ["Si", 0.1667, 0.5, 0.1125], ["Si", 0.3333, 0.8333, 0.1125], ["Si", 0.1667, 1.0, 0.1125], ["Si", 0.3333, 0.3333, 0.1125], ["Si", 0.5, 0.6667, 0.1125], ["Si", 0.5, 0.1667, 0.1125], ["Si", 0.6667, 0.5, 0.1125], ["Si", 0.8333, 0.8333, 0.1125], ["Si", 0.6667, 1.0, 0.1125], ["Si", 0.8333, 0.3333, 0.1125], ["Si", 0.0, 0.6667, 0.1125], ["Si", 0.0, 0.1667, 0.1125], ["C", 0.1667, 0.6667, 0.1266], ["C", 0.3333, 0.0, 0.1266], ["C", 0.1667, 0.1667, 0.1266], ["C", 0.3333, 0.5, 0.1266], ["C", 0.5, 0.8333, 0.1266], ["C", 0.5, 0.3333, 0.1266], ["C", 0.6667, 0.6667, 0.1266], ["C", 0.8333, 0.0, 0.1266], ["C", 0.6667, 0.1667, 0.1266], ["C", 0.8333, 0.5, 0.1266], ["C", 0.0, 0.8333, 0.1266], ["C", 0.0, 0.3333, 0.1266], ["Si", 0.1667, 0.6667, 0.1688], ["Si", 0.3333, 0.0, 0.1688], ["Si", 0.1667, 0.1667, 0.1688], ["Si", 0.3333, 0.5, 0.1688], ["Si", 0.5, 0.8333, 0.1688], ["Si", 0.5, 0.3333, 0.1688], ["Si", 0.6667, 0.6667, 0.1688], ["Si", 0.8333, 0.0, 0.1688], ["Si", 0.6667, 0.1667, 0.1688], ["Si", 0.8333, 0.5, 0.1688], ["Si", 0.0, 0.8333, 0.1688], ["Si", 0.0, 0.3333, 0.1688], ["C", 1.0, 0.5, 0.1828], ["C", 0.1667, 0.8333, 0.1828], ["C", 0.0, 0.0, 0.1828], ["C", 0.1667, 0.3333, 0.1828], ["C", 0.3333, 0.6667, 0.1828], ["C", 0.3333, 0.1667, 0.1828], ["C", 0.5, 0.5, 0.1828], ["C", 0.6667, 0.8333, 0.1828], ["C", 0.5, 1.0, 0.1828], ["C", 0.6667, 0.3333, 0.1828], ["C", 0.8333, 0.6667, 0.1828], ["C", 0.8333, 0.1667, 0.1828], ["Si", 1.0, 0.5, 0.2251], ["Si", 0.1667, 0.8333, 0.2251], ["Si", 0.0, 0.0, 0.2251], ["Si", 0.1667, 0.3333, 0.2251], ["Si", 0.3333, 0.6667, 0.2251], ["Si", 0.3333, 0.1667, 0.2251], ["Si", 0.5, 0.5, 0.2251], ["Si", 0.6667, 0.8333, 0.2251], ["Si", 0.5, 1.0, 0.2251], ["Si", 0.6667, 0.3333, 0.2251], ["Si", 0.8333, 0.6667, 0.2251], ["Si", 0.8333, 0.1667, 0.2251], ["C", 0.1667, 0.6667, 0.2392], ["C", 0.3333, 0.0, 0.2392], ["C", 0.1667, 0.1667, 0.2392], ["C", 0.3333, 0.5, 0.2392], ["C", 0.5, 0.8333, 0.2392], ["C", 0.5, 0.3333, 0.2392], ["C", 0.6667, 0.6667, 0.2392], ["C", 0.8333, 0.0, 0.2392], ["C", 0.6667, 0.1667, 0.2392], ["C", 0.8333, 0.5, 0.2392], ["C", 0.0, 0.8333, 0.2392], ["C", 0.0, 0.3333, 0.2392], ["H", 0.1667, 0.6667, 0.2631], ["H", 0.3333, 0.0, 0.2631], ["H", 0.1667, 0.1667, 0.2631], ["H", 0.3333, 0.5, 0.2631], ["H", 0.5, 0.8333, 0.2631], ["H", 0.5, 0.3333, 0.2631], ["H", 0.6667, 0.6667, 0.2631], ["H", 0.8333, 0.0, 0.2631], ["H", 0.6667, 0.1667, 0.2631], ["H", 0.8333, 0.5, 0.2631], ["H", 0.0, 0.8333, 0.2631], ["H", 0.0, 0.3333, 0.2631], ["Si", 0.8194, 0.3224, 0.6642], ["O", 0.3641, 0.3999, 0.7017], ["O", 0.2249, 0.0056, 0.9278], ["O", 0.8619, 0.0278, 0.6926], ["Si", 0.7044, 0.8944, 0.6843], ["O", 0.2227, 0.5201, 0.7429], ["O", 0.3604, 0.7551, 0.859], ["O", 0.8435, 0.1589, 0.9644], ["O", 0.1618, 0.6569, 0.9025], ["O", 0.8846, 0.9715, 0.9159], ["O", 0.8758, 0.2077, 0.8794], ["Al", 0.0995, 0.9323, 0.6792], ["O", 0.3966, 0.4419, 0.8971], ["O", 0.4215, 0.6946, 0.9121], ["Si", 0.3205, 0.9375, 0.9406], ["O", 0.6594, 0.4923, 0.7987], ["Al", 0.2873, 0.1333, 0.8336], ["O", 0.1473, 0.3317, 0.6497], ["Al", 0.2904, 0.8137, 0.6707], ["O", 0.6749, 0.7071, 0.9142], ["O", 0.1428, 0.8239, 0.6492], ["O", 0.4488, 0.1517, 0.8112], ["O", 0.9134, 0.7049, 0.8291], ["Al", 0.9943, 0.3258, 0.8533], ["O", 0.911, 0.4707, 0.7953], ["Al", 0.5301, 0.6956, 0.939], ["O", 0.8384, 0.1907, 0.6491], ["O", 0.1938, 0.6499, 0.6952], ["O", 0.3997, 0.2491, 0.8627], ["O", 0.6843, 0.3555, 0.9613], ["Si", 0.6761, 0.6055, 0.6729], ["O", 0.4499, 0.208, 0.7023], ["Al", 0.0059, 0.6062, 0.8202], ["O", 0.3356, 0.1237, 0.7561], ["Si", 0.001, 0.5873, 0.8888], ["Si", 0.9759, 0.7924, 0.7409], ["O", 0.1717, 0.3492, 0.9681], ["O", 0.3591, 0.8586, 0.7397], ["O", 0.0673, 0.7118, 0.7482], ["Al", 0.0675, 0.3354, 0.7383], ["O", 0.0255, 0.0351, 0.9644], ["O", 0.5327, 0.5281, 0.65], ["O", 0.6175, 0.8711, 0.7631], ["Al", 0.8468, 0.0116, 0.9495], ["O", 0.4754, 0.9269, 0.8142], ["O", 0.2955, 0.6471, 0.6492], ["Si", 0.182, 0.1161, 0.9417], ["O", 0.8787, 0.4771, 0.9114], ["O", 0.1841, 0.7375, 0.8172], ["O", 0.0593, 0.3315, 0.6986], ["Al", 0.3714, 0.0308, 0.7252], ["O", 0.8229, 0.6621, 0.9618], ["Al", 0.1525, 0.4909, 0.6727], ["O", 0.3228, 0.634, 0.9646], ["O", 0.376, 0.6591, 0.8025], ["Si", 0.9894, 0.8317, 0.8559], ["O", 0.5289, 0.5454, 0.9608], ["Si", 0.5055, 0.4006, 0.8792], ["Si", 0.3323, 0.7516, 0.8939], ["Al", 0.5278, 0.2077, 0.7716], ["O", 0.6232, 0.1274, 0.8541], ["O", 0.1652, 0.2047, 0.9155], ["O", 0.9808, 0.4689, 0.6514], ["O", 0.6669, 0.7426, 0.8135], ["Si", 0.3439, 0.7628, 0.8226], ["O", 0.514, 0.5557, 0.7593], ["Si", 0.1831, 0.1181, 0.7675], ["O", 0.9735, 0.8242, 0.7059], ["O", 0.6885, 0.3317, 0.6475], ["O", 0.3776, 0.9046, 0.9104], ["O", 0.1592, 0.3448, 0.8641], ["Al", 0.6838, 0.5629, 0.9356], ["O", 0.3132, 0.1955, 0.9662], ["Al", 0.6376, 0.3293, 0.7114], ["O", 0.0187, 0.0082, 0.6497], ["Si", 0.7662, 0.8619, 0.8928], ["O", 0.6567, 0.156, 0.9119], ["O", 0.6714, 0.8513, 0.9632], ["O", 0.0367, 0.5003, 0.9649], ["O", 0.1671, 0.1291, 0.693], ["O", 0.6729, 0.8706, 0.648], ["Al", 0.3482, 0.451, 0.7385], ["O", 0.2602, 0.9353, 0.695], ["Al", 0.5489, 0.7268, 0.7865], ["O", 0.3488, 0.218, 0.6501], ["Al", 0.0241, 0.1634, 0.6771], ["O", 0.6821, 0.1992, 0.7948], ["O", 0.8503, 0.8513, 0.8642], ["O", 0.203, 0.1564, 0.8023], ["Al", 0.715, 0.3289, 0.923], ["O", 0.6783, 0.7334, 0.6925], ["Si", 0.6631, 0.5381, 0.7646], ["O", 0.9948, 0.5055, 0.8563], ["O", 0.8156, 0.6666, 0.6494], ["Al", 0.2057, 0.6854, 0.7344], ["Al", 0.7088, 0.621, 0.8271], ["O", 0.1883, 0.2655, 0.7509], ["O", 0.6743, 0.4922, 0.6958], ["Si", 0.7058, 0.1038, 0.8826], ["Si", 0.5619, 0.0956, 0.821], ["O", 0.8088, 0.6808, 0.7536], ["O", 0.9884, 0.7309, 0.8835], ["O", 0.9145, 0.2778, 0.759], ["O", 0.6288, 0.5259, 0.8597], ["O", 0.7827, 0.3088, 0.6986], ["Si", 0.3381, 0.2508, 0.6858], ["O", 0.1416, 0.9726, 0.8498], ["O", 0.6031, 0.4055, 0.9109], ["O", 0.1623, 0.4395, 0.9177], ["O", 0.5806, 0.9139, 0.7004], ["O", 0.1991, 0.8219, 0.9646], ["Si", 0.2216, 0.3552, 0.8965], ["Si", 0.8687, 0.305, 0.7912], ["O", 0.5574, 0.1131, 0.7408], ["O", 0.6218, 0.3763, 0.75], ["O", 0.4435, 0.9499, 0.6496], ["O", 0.0524, 0.9569, 0.7583], ["Si", 0.1699, 0.4849, 0.9512], ["Al", 0.5526, 0.9379, 0.7375], ["O", 0.9348, 0.2593, 0.8182], ["O", 0.4661, 0.0145, 0.9627], ["O", 0.664, 0.9319, 0.8855]]}, "structure_after_r2scan": {"lattice_angstrom": [[9.228, 5.328, 0.0], [-9.228, 5.328, 0.0], [0.0, 0.0, 44.746]], "sites_fractional": [["Si", 0.996, 0.4962, 0.6119], ["Si", 0.1592, 0.8314, 0.6122], ["Si", 0.0016, 0.9989, 0.6128], ["Si", 0.163, 0.3302, 0.6122], ["Si", 0.3279, 0.6609, 0.6123], ["Si", 0.3353, 0.1745, 0.6138], ["Si", 0.5055, 0.5053, 0.6133], ["Si", 0.6658, 0.8383, 0.6124], ["Si", 0.4847, 0.9859, 0.6146], ["Si", 0.6657, 0.3292, 0.611], ["Si", 0.8278, 0.6659, 0.6126], ["Si", 0.83, 0.1653, 0.6114], ["C", 0.1624, 0.6648, 0.5986], ["C", 0.3277, 0.0019, 0.5995], ["C", 0.1664, 0.1669, 0.5986], ["C", 0.3326, 0.4966, 0.5994], ["C", 0.4948, 0.8281, 0.5984], ["C", 0.5022, 0.3362, 0.5989], ["C", 0.6661, 0.6708, 0.598], ["C", 0.8356, 0.0021, 0.5987], ["C", 0.6584, 0.1575, 0.5989], ["C", 0.8321, 0.4998, 0.5985], ["C", 0.995, 0.8308, 0.5984], ["C", 0.9979, 0.3326, 0.5977], ["Si", 0.1655, 0.6662, 0.5563], ["Si", 0.3325, 0.0009, 0.557], ["Si", 0.1668, 0.1666, 0.5565], ["Si", 0.3338, 0.4994, 0.5567], ["Si", 0.499, 0.8322, 0.5565], ["Si", 0.5003, 0.3338, 0.5565], ["Si", 0.6664, 0.6676, 0.5563], ["Si", 0.8341, 0.0005, 0.5564], ["Si", 0.6642, 0.1637, 0.5566], ["Si", 0.8336, 0.5004, 0.5562], ["Si", 0.9989, 0.8329, 0.5563], ["Si", 0.9998, 0.3333, 0.5559], ["C", 0.1667, 0.5, 0.5422], ["C", 0.3333, 0.8333, 0.5422], ["C", 0.1667, 1.0, 0.5422], ["C", 0.3333, 0.3333, 0.5422], ["C", 0.5, 0.6667, 0.5422], ["C", 0.5, 0.1667, 0.5422], ["C", 0.6667, 0.5, 0.5422], ["C", 0.8333, 0.8333, 0.5422], ["C", 0.6667, 1.0, 0.5422], ["C", 0.8333, 0.3333, 0.5422], ["C", 0.0, 0.6667, 0.5422], ["C", 0.0, 0.1667, 0.5422], ["Si", 0.1667, 0.5, 0.4999], ["Si", 0.3333, 0.8333, 0.4999], ["Si", 0.1667, 1.0, 0.4999], ["Si", 0.3333, 0.3333, 0.4999], ["Si", 0.5, 0.6667, 0.4999], ["Si", 0.5, 0.1667, 0.4999], ["Si", 0.6667, 0.5, 0.4999], ["Si", 0.8333, 0.8333, 0.4999], ["Si", 0.6667, 1.0, 0.4999], ["Si", 0.8333, 0.3333, 0.4999], ["Si", 0.0, 0.6667, 0.4999], ["Si", 0.0, 0.1667, 0.4999], ["C", 0.1667, 0.6667, 0.4858], ["C", 0.3333, 0.0, 0.4858], ["C", 0.1667, 0.1667, 0.4858], ["C", 0.3333, 0.5, 0.4858], ["C", 0.5, 0.8333, 0.4858], ["C", 0.5, 0.3333, 0.4858], ["C", 0.6667, 0.6667, 0.4858], ["C", 0.8333, 0.0, 0.4858], ["C", 0.6667, 0.1667, 0.4858], ["C", 0.8333, 0.5, 0.4858], ["C", 0.0, 0.8333, 0.4858], ["C", 0.0, 0.3333, 0.4858], ["Si", 0.1667, 0.6667, 0.4436], ["Si", 0.3333, 0.0, 0.4436], ["Si", 0.1667, 0.1667, 0.4436], ["Si", 0.3333, 0.5, 0.4436], ["Si", 0.5, 0.8333, 0.4436], ["Si", 0.5, 0.3333, 0.4436], ["Si", 0.6667, 0.6667, 0.4436], ["Si", 0.8333, 0.0, 0.4436], ["Si", 0.6667, 0.1667, 0.4436], ["Si", 0.8333, 0.5, 0.4436], ["Si", 0.0, 0.8333, 0.4436], ["Si", 0.0, 0.3333, 0.4436], ["C", 1.0, 0.5, 0.4297], ["C", 0.1667, 0.8333, 0.4297], ["C", 0.0, 0.0, 0.4297], ["C", 0.1667, 0.3333, 0.4297], ["C", 0.3333, 0.6667, 0.4297], ["C", 0.3333, 0.1667, 0.4297], ["C", 0.5, 0.5, 0.4297], ["C", 0.6667, 0.8333, 0.4297], ["C", 0.5, 1.0, 0.4297], ["C", 0.6667, 0.3333, 0.4297], ["C", 0.8333, 0.6667, 0.4297], ["C", 0.8333, 0.1667, 0.4297], ["Si", 1.0, 0.5, 0.3874], ["Si", 0.1667, 0.8333, 0.3874], ["Si", 0.0, 0.0, 0.3874], ["Si", 0.1667, 0.3333, 0.3874], ["Si", 0.3333, 0.6667, 0.3874], ["Si", 0.3333, 0.1667, 0.3874], ["Si", 0.5, 0.5, 0.3874], ["Si", 0.6667, 0.8333, 0.3874], ["Si", 0.5, 1.0, 0.3874], ["Si", 0.6667, 0.3333, 0.3874], ["Si", 0.8333, 0.6667, 0.3874], ["Si", 0.8333, 0.1667, 0.3874], ["C", 0.1667, 0.6667, 0.3733], ["C", 0.3333, 0.0, 0.3733], ["C", 0.1667, 0.1667, 0.3733], ["C", 0.3333, 0.5, 0.3733], ["C", 0.5, 0.8333, 0.3733], ["C", 0.5, 0.3333, 0.3733], ["C", 0.6667, 0.6667, 0.3733], ["C", 0.8333, 0.0, 0.3733], ["C", 0.6667, 0.1667, 0.3733], ["C", 0.8333, 0.5, 0.3733], ["C", 0.0, 0.8333, 0.3733], ["C", 0.0, 0.3333, 0.3733], ["H", 0.1667, 0.6667, 0.3494], ["H", 0.3333, 0.0, 0.3494], ["H", 0.1667, 0.1667, 0.3494], ["H", 0.3333, 0.5, 0.3494], ["H", 0.5, 0.8333, 0.3494], ["H", 0.5, 0.3333, 0.3494], ["H", 0.6667, 0.6667, 0.3494], ["H", 0.8333, 0.0, 0.3494], ["H", 0.6667, 0.1667, 0.3494], ["H", 0.8333, 0.5, 0.3494], ["H", 0.0, 0.8333, 0.3494], ["H", 0.0, 0.3333, 0.3494], ["Si", 0.0051, 0.4989, 0.0003], ["Si", 0.1727, 0.8304, 0.9999], ["Si", 0.009, 0.0037, 0.0018], ["Si", 0.1677, 0.3335, 0.0038], ["Si", 0.3316, 0.6617, 0.0011], ["Si", 0.3333, 0.1727, 0.0012], ["Si", 0.505, 0.5058, 0.9986], ["Si", 0.6671, 0.8346, 0.0004], ["Si", 0.4945, 0.0038, 0.9981], ["Si", 0.6724, 0.3367, 0.9971], ["Si", 0.8341, 0.6651, 0.9976], ["Si", 0.8362, 0.1671, 0.9996], ["C", 0.1686, 0.6652, 0.0151], ["C", 0.3323, 0.0033, 0.0143], ["C", 0.1682, 0.1683, 0.0164], ["C", 0.3387, 0.5007, 0.0151], ["C", 0.4987, 0.8352, 0.0122], ["C", 0.5054, 0.338, 0.0122], ["C", 0.6696, 0.6694, 0.0136], ["C", 0.8365, 0.9991, 0.0137], ["C", 0.6668, 0.1669, 0.0119], ["C", 0.8374, 0.5009, 0.0127], ["C", 0.0032, 0.832, 0.0121], ["C", 0.9989, 0.3318, 0.0154], ["Si", 0.1668, 0.6662, 0.0567], ["Si", 0.3331, 0.0006, 0.0562], ["Si", 0.1667, 0.1666, 0.0575], ["Si", 0.3351, 0.5004, 0.0568], ["Si", 0.4993, 0.8336, 0.0557], ["Si", 0.5015, 0.3347, 0.0555], ["Si", 0.6671, 0.6668, 0.0559], ["Si", 0.8339, 0.9996, 0.0563], ["Si", 0.6664, 0.167, 0.0553], ["Si", 0.834, 0.4999, 0.0555], ["Si", 0.0003, 0.8324, 0.0556], ["Si", 0.9988, 0.3329, 0.0568], ["C", 0.1667, 0.5, 0.0702], ["C", 0.3333, 0.8333, 0.0702], ["C", 0.1667, 1.0, 0.0702], ["C", 0.3333, 0.3333, 0.0702], ["C", 0.5, 0.6667, 0.0702], ["C", 0.5, 0.1667, 0.0702], ["C", 0.6667, 0.5, 0.0702], ["C", 0.8333, 0.8333, 0.0702], ["C", 0.6667, 1.0, 0.0702], ["C", 0.8333, 0.3333, 0.0702], ["C", 0.0, 0.6667, 0.0702], ["C", 0.0, 0.1667, 0.0702], ["Si", 0.1667, 0.5, 0.1125], ["Si", 0.3333, 0.8333, 0.1125], ["Si", 0.1667, 1.0, 0.1125], ["Si", 0.3333, 0.3333, 0.1125], ["Si", 0.5, 0.6667, 0.1125], ["Si", 0.5, 0.1667, 0.1125], ["Si", 0.6667, 0.5, 0.1125], ["Si", 0.8333, 0.8333, 0.1125], ["Si", 0.6667, 1.0, 0.1125], ["Si", 0.8333, 0.3333, 0.1125], ["Si", 0.0, 0.6667, 0.1125], ["Si", 0.0, 0.1667, 0.1125], ["C", 0.1667, 0.6667, 0.1266], ["C", 0.3333, 0.0, 0.1266], ["C", 0.1667, 0.1667, 0.1266], ["C", 0.3333, 0.5, 0.1266], ["C", 0.5, 0.8333, 0.1266], ["C", 0.5, 0.3333, 0.1266], ["C", 0.6667, 0.6667, 0.1266], ["C", 0.8333, 0.0, 0.1266], ["C", 0.6667, 0.1667, 0.1266], ["C", 0.8333, 0.5, 0.1266], ["C", 0.0, 0.8333, 0.1266], ["C", 0.0, 0.3333, 0.1266], ["Si", 0.1667, 0.6667, 0.1688], ["Si", 0.3333, 0.0, 0.1688], ["Si", 0.1667, 0.1667, 0.1688], ["Si", 0.3333, 0.5, 0.1688], ["Si", 0.5, 0.8333, 0.1688], ["Si", 0.5, 0.3333, 0.1688], ["Si", 0.6667, 0.6667, 0.1688], ["Si", 0.8333, 0.0, 0.1688], ["Si", 0.6667, 0.1667, 0.1688], ["Si", 0.8333, 0.5, 0.1688], ["Si", 0.0, 0.8333, 0.1688], ["Si", 0.0, 0.3333, 0.1688], ["C", 1.0, 0.5, 0.1828], ["C", 0.1667, 0.8333, 0.1828], ["C", 0.0, 0.0, 0.1828], ["C", 0.1667, 0.3333, 0.1828], ["C", 0.3333, 0.6667, 0.1828], ["C", 0.3333, 0.1667, 0.1828], ["C", 0.5, 0.5, 0.1828], ["C", 0.6667, 0.8333, 0.1828], ["C", 0.5, 1.0, 0.1828], ["C", 0.6667, 0.3333, 0.1828], ["C", 0.8333, 0.6667, 0.1828], ["C", 0.8333, 0.1667, 0.1828], ["Si", 1.0, 0.5, 0.2251], ["Si", 0.1667, 0.8333, 0.2251], ["Si", 0.0, 0.0, 0.2251], ["Si", 0.1667, 0.3333, 0.2251], ["Si", 0.3333, 0.6667, 0.2251], ["Si", 0.3333, 0.1667, 0.2251], ["Si", 0.5, 0.5, 0.2251], ["Si", 0.6667, 0.8333, 0.2251], ["Si", 0.5, 1.0, 0.2251], ["Si", 0.6667, 0.3333, 0.2251], ["Si", 0.8333, 0.6667, 0.2251], ["Si", 0.8333, 0.1667, 0.2251], ["C", 0.1667, 0.6667, 0.2392], ["C", 0.3333, 0.0, 0.2392], ["C", 0.1667, 0.1667, 0.2392], ["C", 0.3333, 0.5, 0.2392], ["C", 0.5, 0.8333, 0.2392], ["C", 0.5, 0.3333, 0.2392], ["C", 0.6667, 0.6667, 0.2392], ["C", 0.8333, 0.0, 0.2392], ["C", 0.6667, 0.1667, 0.2392], ["C", 0.8333, 0.5, 0.2392], ["C", 0.0, 0.8333, 0.2392], ["C", 0.0, 0.3333, 0.2392], ["H", 0.1667, 0.6667, 0.2631], ["H", 0.3333, 0.0, 0.2631], ["H", 0.1667, 0.1667, 0.2631], ["H", 0.3333, 0.5, 0.2631], ["H", 0.5, 0.8333, 0.2631], ["H", 0.5, 0.3333, 0.2631], ["H", 0.6667, 0.6667, 0.2631], ["H", 0.8333, 0.0, 0.2631], ["H", 0.6667, 0.1667, 0.2631], ["H", 0.8333, 0.5, 0.2631], ["H", 0.0, 0.8333, 0.2631], ["H", 0.0, 0.3333, 0.2631], ["Si", 0.8209, 0.3181, 0.6638], ["O", 0.3662, 0.3847, 0.7021], ["O", 0.2279, 0.0012, 0.9265], ["O", 0.8623, 0.021, 0.692], ["Si", 0.7044, 0.8879, 0.6841], ["O", 0.2213, 0.5034, 0.7426], ["O", 0.3568, 0.7406, 0.8589], ["O", 0.8426, 0.1526, 0.9636], ["O", 0.1592, 0.6429, 0.9023], ["O", 0.8815, 0.9578, 0.9156], ["O", 0.8735, 0.191, 0.8795], ["Al", 0.0995, 0.9206, 0.6791], ["O", 0.3948, 0.4261, 0.8961], ["O", 0.4221, 0.6826, 0.9117], ["Si", 0.3191, 0.9295, 0.9401], ["O", 0.6594, 0.4698, 0.798], ["Al", 0.2843, 0.1127, 0.8331], ["O", 0.1478, 0.3259, 0.6492], ["Al", 0.2901, 0.8035, 0.6702], ["O", 0.6736, 0.691, 0.9139], ["O", 0.1426, 0.8178, 0.6489], ["O", 0.4463, 0.1325, 0.8108], ["O", 0.9109, 0.6838, 0.8288], ["Al", 0.9909, 0.3079, 0.8532], ["O", 0.9123, 0.4516, 0.7946], ["Al", 0.5331, 0.6875, 0.9385], ["O", 0.8371, 0.1861, 0.6485], ["O", 0.1947, 0.6383, 0.6949], ["O", 0.3953, 0.2291, 0.8624], ["O", 0.6815, 0.3521, 0.9607], ["Si", 0.6744, 0.5993, 0.6723], ["O", 0.4535, 0.1934, 0.7013], ["Al", 0.0048, 0.5867, 0.8198], ["O", 0.3356, 0.1105, 0.7554], ["Si", 0.9979, 0.5691, 0.8886], ["Si", 0.9744, 0.7759, 0.7401], ["O", 0.1704, 0.3439, 0.9677], ["O", 0.3571, 0.8407, 0.7393], ["O", 0.0639, 0.6931, 0.7469], ["Al", 0.0656, 0.3191, 0.7379], ["O", 0.0244, 0.0271, 0.9638], ["O", 0.5312, 0.524, 0.6495], ["O", 0.6133, 0.8466, 0.7621], ["Al", 0.8459, 0.0052, 0.9486], ["O", 0.4738, 0.9085, 0.8136], ["O", 0.294, 0.641, 0.6484], ["Si", 0.1805, 0.1069, 0.9414], ["O", 0.876, 0.4569, 0.9108], ["O", 0.1831, 0.7156, 0.8158], ["O", 0.0602, 0.3201, 0.6982], ["Al", 0.3726, 0.0149, 0.7251], ["O", 0.819, 0.6532, 0.9617], ["Al", 0.1524, 0.4809, 0.6722], ["O", 0.3202, 0.6291, 0.9641], ["O", 0.3781, 0.6398, 0.8031], ["Si", 0.985, 0.8115, 0.8554], ["O", 0.5251, 0.5359, 0.9607], ["Si", 0.5019, 0.3809, 0.8787], ["Si", 0.3301, 0.7375, 0.8938], ["Al", 0.5281, 0.1924, 0.7712], ["O", 0.6214, 0.1089, 0.8538], ["O", 0.1592, 0.1934, 0.9154], ["O", 0.9815, 0.4639, 0.651], ["O", 0.6687, 0.7206, 0.8125], ["Si", 0.3433, 0.7444, 0.8223], ["O", 0.5128, 0.5362, 0.7593], ["Si", 0.182, 0.1013, 0.7671], ["O", 0.9713, 0.8092, 0.7051], ["O", 0.6903, 0.328, 0.6472], ["O", 0.3727, 0.8901, 0.9102], ["O", 0.1574, 0.3312, 0.8637], ["Al", 0.6782, 0.5438, 0.9364], ["O", 0.3118, 0.1883, 0.9656], ["Al", 0.6389, 0.3232, 0.7101], ["O", 0.0202, 0.0037, 0.6493], ["Si", 0.7647, 0.8452, 0.8926], ["O", 0.6533, 0.1392, 0.9117], ["O", 0.6708, 0.8446, 0.9625], ["O", 0.0358, 0.4946, 0.9643], ["O", 0.1684, 0.1161, 0.6927], ["O", 0.6736, 0.8662, 0.6478], ["Al", 0.3463, 0.4336, 0.7387], ["O", 0.2596, 0.923, 0.695], ["Al", 0.5485, 0.706, 0.7862], ["O", 0.3492, 0.2104, 0.6499], ["Al", 0.0267, 0.1535, 0.6768], ["O", 0.6809, 0.1819, 0.7947], ["O", 0.8485, 0.8346, 0.8639], ["O", 0.2015, 0.1381, 0.802], ["Al", 0.7116, 0.3126, 0.9228], ["O", 0.6773, 0.7266, 0.6921], ["Si", 0.6628, 0.5204, 0.7642], ["O", 0.9932, 0.4878, 0.856], ["O", 0.8139, 0.6619, 0.6489], ["Al", 0.2044, 0.6684, 0.734], ["Al", 0.7071, 0.5976, 0.8264], ["O", 0.1866, 0.2488, 0.7506], ["O", 0.6717, 0.4839, 0.6948], ["Si", 0.7036, 0.0868, 0.8825], ["Si", 0.5598, 0.0772, 0.8207], ["O", 0.8073, 0.6634, 0.7529], ["O", 0.9822, 0.7105, 0.8831], ["O", 0.9124, 0.2559, 0.7588], ["O", 0.6261, 0.5026, 0.8589], ["O", 0.7855, 0.3046, 0.6982], ["Si", 0.3398, 0.2367, 0.6859], ["O", 0.1383, 0.9503, 0.8488], ["O", 0.5994, 0.3884, 0.9105], ["O", 0.1652, 0.4315, 0.9173], ["O", 0.5799, 0.9064, 0.7001], ["O", 0.1962, 0.818, 0.9642], ["Si", 0.2201, 0.3436, 0.8962], ["Si", 0.8674, 0.2847, 0.7911], ["O", 0.555, 0.0935, 0.7416], ["O", 0.6218, 0.3605, 0.7489], ["O", 0.4411, 0.9421, 0.649], ["O", 0.0522, 0.9404, 0.7573], ["Si", 0.1694, 0.4793, 0.9507], ["Al", 0.5504, 0.9204, 0.7379], ["O", 0.9314, 0.2384, 0.8184], ["O", 0.4648, 0.008, 0.9621], ["O", 0.6623, 0.9151, 0.8848]]}, "definitions": "The barrier for holes is the channel's valence edge less the insulator's, and that for electrons is the insulator's conduction edge less the channel's. By our own rule, the glass's valence edge passes over one filled level for every 20 anions, which in oxides usually puts it 0.2 to 0.7 eV under the highest, and with nitrogen can put it further. Its conduction edge passes over up to as many empty levels that are spread over fewer than ten atoms.", "run_times": ["r²SCAN and HSE06 on the channel's crystal (8 atoms): 8 s on 16 vCPUs (Intel Xeon).", "melt, quench and vibrations of the glass with PET-MAD, 6 runs (121 atoms): 1,973 to 2,787 s each on 4 vCPUs (AMD EPYC).", "r²SCAN relaxation of the glass in the DFT code, 6 runs (121 atoms): 88 to 274 s each on 16 vCPUs (AMD EPYC).", "levels of the glass in the DFT code, once with HSE06 and twice with dielectric-dependent PBE0, 6 runs (121 atoms): 221 to 248 s each on 16 vCPUs (AMD EPYC).", "melt and quench of the insulator on the channel with PET-MAD, 10 runs (290 atoms): 1,175 to 1,760 s each on 16 vCPUs (AMD EPYC).", "r²SCAN relaxation of the stack in the DFT code, 10 runs (386 atoms): 161 to 604 s each on 16 vCPUs (AMD EPYC, Intel Xeon)."]}